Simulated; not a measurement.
{"property": "hyperfine couplings of a paramagnetic defect, as ESR and ENDOR would see them", "host": "crystalline InGaZnO₄, with Ga and Zn ordered in rows", "formula": "InGaZnO4", "defect": "Hf on a site of In next to a vacancy of Zn", "symbol": "Hf_In–v_Zn", "charge": 0, "spin_S": "1/2", "lies_on": "site 1 of In's 2 kinds (6 O at a mean 2.19 Å in the crystal)", "method": "Every coupling is calculated by DFT, and not measured, in the plane-wave PAW program VASP 6.6.1 (a patched build), with the tensors as in Szász, Hornos, Marsman and Gali (Phys. Rev. B 88, 075202). Each is under its method's name: the screened hybrid HSE06; DD-PBE0, an unscreened hybrid with a share of 1/ε∞ = 0.247 of exact exchange (with ε∞ from r²SCAN in our DFT code); the meta-GGA r²SCAN; or the GGA PBEsol. With less exact exchange a trapped carrier tends to spread further. The cell has 168 sites, on r²SCAN's lattice from our DFT code, with the Γ point alone, a cutoff of 405 eV and the PAW files Ga_d_GW, Hf_sv, In_d, O and Zn_GW. The starting structure and the spin came from an earlier search over sites, shapes and spins, in r²SCAN and HSE06 in our DFT code. HSE06 relaxed it at that spin, aiming at forces under 0.05 eV/Å. Each method was then made self-consistent at that one structure and spin, from HSE06's orbitals. The contact term includes VASP's perturbative term for the core's polarisation at O, which VASP finds with a GGA's potential in every method. It leaves out the frozen core's polarisation at Ga, Hf, In and Zn. No quadrupole coupling is given for Hf, as the field gradient there depends too much on the PAW file or on spin–orbit coupling. The calculation is scalar-relativistic, with no spin–orbit coupling, and so has no g shift and no orbital term. It has no vibrations either. Nuclear spins, moments and abundances are from EasySpin's table, after Stone (IAEA INDC(NDS)-0658 and 0650). For Zn the quadrupole moment is from Stone's later table (INDC(NDS)-0833).", "lab_check": "For nuclei other than transition-metal guests' own, the method passed its check against 73 measured couplings of 45 centres: HSE06's median error in a coupling's size was 7%, with 65 within 30%. DD-PBE0's was 7%, r²SCAN's 10% and PBEsol's 19%. HSE06's median error in 16 measured quadrupole couplings' sizes was 8%, and 58 of 71 centres had the point group of their source's model. Signs weren't checked, and many of the measured values were read from abstracts or from others' tables. Another 8 measured centres have no finished calculation.", "known_error": "In tests in HSE06 on a few centres, the largest coupling of the atom with the most spin changed by up to 7% in a cell twice as large (5 centres, in SiC, AlN, Si₃N₄ and HfO₂), by up to 3% with a higher cutoff and finer grids (9 centres), and by under 1% when relaxed further (10). In the first two of those tests, weaker couplings changed by up to 11% and 6%. All of those were at the Γ point. For five more centres in smaller cells of InGaZnO₄, In₂O₃ and ZnO, three of them at a mean-value point, the higher cutoff and finer grids changed none by over 4%. In narrower gaps the spin reaches further, and the errors are larger: for Se⁺ in Si, in PBEsol, 512 sites on a mesh changed the nearest Si's coupling by about 20%, and a weaker one by over a factor of two. Each PAW file was tested on a few small radicals or free ions, against all-electron X2C in PySCF in the same functional, with the coupling's operator by our own code. Each isotope below has VASP's error in a for the worst test with s-like spin, and for the worst with pure p or d spin, whose a comes from polarisation alone, where there was such a test. Those errors are percentages of the all-electron HSE06 value, and a positive one lies on the side away from zero. With p or d spin, much of r²SCAN's and PBEsol's difference from HSE06 in a is this error in the core's treatment, so b and the atoms' spins compare the functionals more fairly. The field gradients weren't tested in that way. Quadrupole couplings of B, Zn, Ga, Ge and In may be somewhat off. Searching 61 defects again, with three times the random moves, found a lower state at 7 of their 183 stable charges (4%).", "definitions": "Couplings are for H = S·A·I, with the state's whole spin S, and include the sign of the isotope's magnetic moment. The isotropic part a is the contact term. The axial part b is half of the dipolar principal value of largest size, so an axial tensor has a + 2b along its axis and a − b across it. At g = 2, 28.0 MHz splits a line by 1 mT. Vzz is the electric field gradient's principal value of largest size, and η is |Vxx − Vyy|/|Vzz|. In the methods other than HSE06, b and Vzz are from the principal values whose axes lie nearest to HSE06's. An atom's spin is the net spin, in electrons, of all the space that is nearer to it than to any other atom, so a vacancy's is shared among its neighbours. The parts by angular momentum are those within its PAW sphere, which misses much of a diffuse orbital and can take in some of a neighbour's. Places are in Å from the defect's middle. They and the axes are in the Cartesian frame of the primitive cell below. A small v is a vacancy.", "notes": ["In the search this charge was never the lowest, at any Fermi level in the gap, so it would be seen only out of equilibrium, as after light or irradiation."], "structure_in_HSE06": {"in_words": "One Hf lies 0.54 Å from a 6-fold site of In, with 7 O at 2.00 to 2.44 Å. A 5-fold site of Zn is empty, 3.10 Å from the Hf.", "atoms_as_element_x_y_z_spin": ["Hf -0.83 0.45 1.23 0.00", "O 0.89 -0.48 0.80 0.02", "O 0.74 -2.48 -1.51 0.86", "O -0.75 2.49 0.77 0.00", "O -1.04 0.52 -0.89 0.00", "O -2.62 -0.59 0.68 0.00", "O 2.67 0.61 -1.56 0.00", "O -0.87 -1.30 2.64 0.00", "O -2.38 1.36 2.61 0.00", "O 0.70 -0.50 -3.63 0.00", "O 0.77 1.42 2.79 0.00"]}, "spin_on_all_atoms_by_element": {"HSE06": {"Ga": -0.01, "Hf": 0.0, "In": 0.0, "O": 1.01, "Zn": 0.01}, "DD-PBE0": {"Ga": -0.01, "Hf": 0.0, "In": 0.0, "O": 1.01, "Zn": 0.01}, "r²SCAN": {"Ga": -0.02, "Hf": 0.0, "In": 0.0, "O": 1.0, "Zn": 0.02}, "PBEsol": {"Ga": -0.01, "Hf": 0.0, "In": 0.0, "O": 0.97, "Zn": 0.04}}, "isotopes": {"¹⁷⁷Hf": {"I": "7/2", "γ/2π_MHz/T": 1.728, "Q_barn": 3.37, "natural_abundance_percent": 18.6, "tests_on_radicals": {"with pure d spin": "none", "with s-like spin": {"all_electron_a_in_HSE06_MHz": 511, "VASP's_error_percent": {"HSE06": 10, "r²SCAN": 10, "PBEsol": 12}}, "VASP's_error_in_b_in_HSE06_percent": -7}}, "¹⁷O": {"I": "5/2", "γ/2π_MHz/T": -5.774, "Q_barn": -0.0256, "natural_abundance_percent": 0.038, "tests_on_radicals": {"with s-like spin": {"all_electron_a_in_HSE06_MHz": -275, "VASP's_error_percent": {"HSE06": 3, "r²SCAN": 15, "PBEsol": 6}}, "with pure p spin": {"all_electron_a_in_HSE06_MHz": -58.8, "VASP's_error_percent": {"HSE06": 5, "r²SCAN": 69, "PBEsol": 19}}, "VASP's_error_in_b_in_HSE06_percent": 2}}, "⁶⁹Ga": {"I": "3/2", "γ/2π_MHz/T": 10.248, "Q_barn": 0.171, "natural_abundance_percent": 60.108, "tests_on_radicals": {"with s-like spin": {"all_electron_a_in_HSE06_MHz": 1783, "VASP's_error_percent": {"HSE06": -1, "r²SCAN": -3, "PBEsol": 0}}, "with pure p spin": {"all_electron_a_in_HSE06_MHz": -310, "VASP's_error_percent": {"HSE06": 22, "r²SCAN": 31, "PBEsol": 5}}, "VASP's_error_in_b_in_HSE06_percent": -2}}, "⁶⁷Zn": {"I": "5/2", "γ/2π_MHz/T": 2.669, "Q_barn": 0.122, "natural_abundance_percent": 4.1, "tests_on_radicals": {"with s-like spin": {"all_electron_a_in_HSE06_MHz": 577, "VASP's_error_percent": {"HSE06": -2, "r²SCAN": -1, "PBEsol": 0}}, "VASP's_error_in_b_in_HSE06_percent": 3}}, "¹¹⁵In": {"I": "9/2", "γ/2π_MHz/T": 9.386, "Q_barn": 0.77, "natural_abundance_percent": 95.71, "tests_on_radicals": {"with s-like spin": {"all_electron_a_in_HSE06_MHz": 3007, "VASP's_error_percent": {"HSE06": -3, "r²SCAN": 0, "PBEsol": 1}}, "with pure p spin": {"all_electron_a_in_HSE06_MHz": -489, "VASP's_error_percent": {"HSE06": -3, "r²SCAN": 2, "PBEsol": -2}}, "VASP's_error_in_b_in_HSE06_percent": 0}}}, "about_the_shells": "No symmetry was imposed on the runs. The approximate point group has those of the crystal's operations that keep the nearby atoms within 0.07 Å (0.2 Å in a flexible network, if its bonds match), and the main spins and their couplings within 15%, in HSE06 or on a mesh if one was run. Spins and tensors are averaged over it, since the supercell and its k-point often have less symmetry than the defect. Where they split like nuclei by more than that, the group found is too low. A shell is the nuclei of one element that lie about as far from the defect's middle and whose principal values match within about 5% of the largest, by symmetry or by chance. Its values are their mean, and its place, neighbours and axis are those of one of them. Only the defect's own atoms, those with the most spin and the most strongly coupled are given, and none that lies nearly as close to the defect's image in the next cell. The values are for one frozen structure, whose spin can be gathered on fewer atoms than ESR finds. A real centre that hops or tunnels between like distortions shows their average, and one on another of the host's sites may differ.", "approximate_point_group": "C1", "shells": [{"nucleus": "¹⁷⁷Hf", "count": 1, "role": "the defect's own", "place_Å": "-0.83 0.45 1.23", "from_the_nearest_atom_with_the_most_spin_Å": 4.31, "neighbours": "7 O at 2.00 to 2.44 Å", "spin_on_each_atom": {"HSE06": 0.0, "DD-PBE0": 0.0, "r²SCAN": 0.0, "PBEsol": -0.001}, "isotropic_a_MHz": {"HSE06": -0.31, "DD-PBE0": -0.29, "r²SCAN": -0.91, "PBEsol": -2.22}, "axial_b_MHz": {"HSE06": 0.08, "DD-PBE0": 0.08, "r²SCAN": 0.13, "PBEsol": 0.18}, "principal_values_in_HSE06_MHz": [-0.43, -0.36, -0.14], "axis_of_b_in_HSE06": "0.97 -0.18 -0.15"}, {"nucleus": "¹⁷O", "count": 1, "role": "the one with the most spin in HSE06", "place_Å": "0.74 -2.48 -1.51", "neighbours": "1 Ga at 1.89 Å and 1 Zn at 1.99 Å", "spin_on_each_atom": {"HSE06": 0.858, "DD-PBE0": 0.859, "r²SCAN": 0.769, "PBEsol": 0.568}, "spin_in_its_sphere_in_HSE06": {"s": 0.012, "p": 0.689}, "isotropic_a_MHz": {"HSE06": -47.2, "DD-PBE0": -46.6, "r²SCAN": -92.8, "PBEsol": -20.4}, "core's_part_of_a_in_HSE06_MHz": 110, "axial_b_MHz": {"HSE06": -128, "DD-PBE0": -128, "r²SCAN": -116, "PBEsol": -83.1}, "principal_values_in_HSE06_MHz": [-303, 81.2, 79.9], "axis_of_b_in_HSE06": "0.03 0.56 0.83", "quadrupole_coupling_eQVzz/h_MHz": {"HSE06": -13.9, "DD-PBE0": -13.9, "r²SCAN": -12.0, "PBEsol": -7.34}, "η_in_HSE06": 0.41}, {"nucleus": "⁶⁹Ga", "count": 1, "place_Å": "-0.92 -3.35 -1.24", "from_the_nearest_atom_with_the_most_spin_Å": 1.89, "neighbours": "5 O at 1.87 to 2.18 Å", "spin_on_each_atom": {"HSE06": -0.009, "DD-PBE0": -0.009, "r²SCAN": -0.01, "PBEsol": -0.006}, "spin_in_its_sphere_in_HSE06": {"s": -0.006, "p": -0.01, "d": 0.002}, "isotropic_a_MHz": {"HSE06": -98.1, "DD-PBE0": -97.4, "r²SCAN": -99.0, "PBEsol": -83.7}, "axial_b_MHz": {"HSE06": -1.08, "DD-PBE0": -1.08, "r²SCAN": -1.22, "PBEsol": -1.09}, "principal_values_in_HSE06_MHz": [-100, -97.9, -96.2], "axis_of_b_in_HSE06": "-0.35 -0.57 0.75", "quadrupole_coupling_eQVzz/h_MHz": {"HSE06": -10.3, "DD-PBE0": -10.3, "r²SCAN": -9.22, "PBEsol": -7.6}, "η_in_HSE06": 0.55}, {"nucleus": "⁶⁹Ga", "count": 1, "place_Å": "0.79 -2.32 -3.93", "from_the_nearest_atom_with_the_most_spin_Å": 2.42, "neighbours": "4 O at 1.84 to 1.88 Å", "spin_on_each_atom": {"HSE06": -0.005, "DD-PBE0": -0.005, "r²SCAN": -0.006, "PBEsol": -0.003}, "spin_in_its_sphere_in_HSE06": {"s": -0.003, "p": -0.005, "d": 0.002}, "isotropic_a_MHz": {"HSE06": -55.4, "DD-PBE0": -55.4, "r²SCAN": -55.7, "PBEsol": -37.2}, "axial_b_MHz": {"HSE06": 1.03, "DD-PBE0": 1.03, "r²SCAN": 1.0, "PBEsol": 0.76}, "principal_values_in_HSE06_MHz": [-57.1, -55.8, -53.4], "axis_of_b_in_HSE06": "0.25 0.58 0.78", "quadrupole_coupling_eQVzz/h_MHz": {"HSE06": 14.4, "DD-PBE0": 14.5, "r²SCAN": 13.7, "PBEsol": 12.7}, "η_in_HSE06": 0.98}, {"nucleus": "¹⁷O", "count": 1, "place_Å": "-0.73 -3.26 -3.41", "from_the_nearest_atom_with_the_most_spin_Å": 2.53, "neighbours": "2 Ga at 1.86 to 2.18 Å and 2 Zn at 2.01 to 2.02 Å", "spin_on_each_atom": {"HSE06": 0.079, "DD-PBE0": 0.079, "r²SCAN": 0.096, "PBEsol": 0.093}, "spin_in_its_sphere_in_HSE06": {"s": 0.002, "p": 0.072}, "isotropic_a_MHz": {"HSE06": -13.0, "DD-PBE0": -13.0, "r²SCAN": -14.1, "PBEsol": -4.01}, "core's_part_of_a_in_HSE06_MHz": 12.0, "axial_b_MHz": {"HSE06": -14.4, "DD-PBE0": -14.3, "r²SCAN": -17.0, "PBEsol": -15.5}, "principal_values_in_HSE06_MHz": [-41.8, 1.49, 1.28], "axis_of_b_in_HSE06": "0.63 0.21 0.75", "quadrupole_coupling_eQVzz/h_MHz": {"HSE06": -2.81, "DD-PBE0": -2.81, "r²SCAN": -2.73, "PBEsol": -2.64}, "η_in_HSE06": 0.27}, {"nucleus": "⁶⁷Zn", "count": 1, "place_Å": "2.53 -3.30 -1.19", "from_the_nearest_atom_with_the_most_spin_Å": 1.99, "neighbours": "4 O at 1.97 to 1.99 Å", "spin_on_each_atom": {"HSE06": 0.001, "DD-PBE0": 0.002, "r²SCAN": 0.006, "PBEsol": 0.008}, "spin_in_its_sphere_in_HSE06": {"s": -0.004, "p": -0.006, "d": 0.01}, "isotropic_a_MHz": {"HSE06": -15.7, "DD-PBE0": -15.5, "r²SCAN": -16.2, "PBEsol": -14.1}, "axial_b_MHz": {"HSE06": -1.14, "DD-PBE0": -1.15, "r²SCAN": -1.65, "PBEsol": -1.65}, "principal_values_in_HSE06_MHz": [-17.9, -14.6, -14.4], "axis_of_b_in_HSE06": "-0.48 -0.59 0.65", "quadrupole_coupling_eQVzz/h_MHz": {"HSE06": 8.49, "DD-PBE0": 8.53, "r²SCAN": 8.22, "PBEsol": 6.55}, "η_in_HSE06": 0.42}, {"nucleus": "¹⁷O", "count": 1, "place_Å": "0.89 -0.48 0.80", "from_the_nearest_atom_with_the_most_spin_Å": 3.06, "neighbours": "1 Hf at 2.00 Å and 2 In at 2.11 Å", "spin_on_each_atom": {"HSE06": 0.022, "DD-PBE0": 0.022, "r²SCAN": 0.044, "PBEsol": 0.081}, "spin_in_its_sphere_in_HSE06": {"s": 0.001, "p": 0.02}, "isotropic_a_MHz": {"HSE06": -6.48, "DD-PBE0": -6.44, "r²SCAN": -11.0, "PBEsol": -10.2}, "core's_part_of_a_in_HSE06_MHz": 3.23, "axial_b_MHz": {"HSE06": -4.17, "DD-PBE0": -4.1, "r²SCAN": -7.63, "PBEsol": -12.6}, "principal_values_in_HSE06_MHz": [-14.8, -2.36, -2.27], "axis_of_b_in_HSE06": "0.02 0.60 0.80", "quadrupole_coupling_eQVzz/h_MHz": {"HSE06": 3.27, "DD-PBE0": 3.28, "r²SCAN": 2.79, "PBEsol": 2.2}, "η_in_HSE06": 0.95}, {"nucleus": "¹¹⁵In", "count": 1, "place_Å": "2.49 0.50 1.74", "from_the_nearest_atom_with_the_most_spin_Å": 4.75, "neighbours": "6 O at 2.11 to 2.24 Å", "spin_on_each_atom": {"HSE06": 0.0, "DD-PBE0": 0.0, "r²SCAN": 0.0, "PBEsol": 0.0}, "isotropic_a_MHz": {"HSE06": -8.58, "DD-PBE0": -8.17, "r²SCAN": -17.9, "PBEsol": -27.6}, "axial_b_MHz": {"HSE06": 0.46, "DD-PBE0": 0.46, "r²SCAN": 0.71, "PBEsol": 1.08}, "principal_values_in_HSE06_MHz": [-9.08, -9.0, -7.66], "axis_of_b_in_HSE06": "0.67 0.58 0.46", "quadrupole_coupling_eQVzz/h_MHz": {"HSE06": 176, "DD-PBE0": 176, "r²SCAN": 166, "PBEsol": 168}, "η_in_HSE06": 0.97}], "agreement_between_methods": {"about": "Each is against HSE06. The overlap is 1 − Σ|s − s′|/Σ(|s| + |s′|) over all atoms, and is 1 where their spins are the same. The counts and the mean are over the shells above that have a principal value of 5 MHz or more in HSE06, and the mean is of the changes' sizes, in the principal value whose axis lies nearest to that of HSE06's largest. DD-PBE0 has nearly HSE06's share of exact exchange in this host, so their agreement is little test.", "DD-PBE0": {"overlap_of_the_atoms'_spins": 1.0, "shells_with_the_same_sign_of_a": "7 of 7", "same_strongest_shell": true, "mean_change_in_the_largest_principal_value_percent": 1}, "r²SCAN": {"overlap_of_the_atoms'_spins": 0.91, "shells_with_the_same_sign_of_a": "7 of 7", "same_strongest_shell": true, "mean_change_in_the_largest_principal_value_percent": 31}, "PBEsol": {"overlap_of_the_atoms'_spins": 0.71, "shells_with_the_same_sign_of_a": "7 of 7", "same_strongest_shell": true, "mean_change_in_the_largest_principal_value_percent": 66}}, "host_crystal": {"space_group": "P2/m", "primitive_cell_Å": ["6.6346 0.0248 0.0275", "-1.6479 2.8543 0.0000", "1.6985 0.9806 8.6074"], "supercell_matrix": [[-2, -3, 1], [0, 3, -1], [-1, -3, -1]], "nearest_image_Å": 13.2}, "run_times": ["a rough start in PBEsol or PBEsol+U, an HSE06 relaxation, and the couplings in HSE06 and then in the three other methods, in VASP (167 atoms): 13,538 s on 32 vCPUs (AMD EPYC)."]}